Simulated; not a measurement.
{"formula": "Cs2GdTbTe4", "space_group": "P-3m1", "property": "magnetic ground state among collinear orders", "method": {"name": "r²SCAN+rVV10", "program": "our DFT code", "known_error": "On compounds whose moments are Gd's in our tests, it told rightly whether a magnet has a net moment or is an antiferromagnet in 74 of 88, and gave a net moment to 14 of the 68 antiferromagnets. Its competing phases and elements may have used any of our builds. Put on one zero, their energies agreed within 0.13 meV per atom in nine of ten, but about one magnetic run in fifty ended in another state."}, "notes": ["The moments are spins alone, and a site's is that within a sphere whose radius is about 0.4 of its atom's shortest bond.", "Tb is calculated as trivalent, with its 4f electrons held in the core, so their moment and levels are left out. Its PAW file is pslibrary's, regenerated with an added f projector that was set by agreement with VASP.", "The ground state leaves out spin–orbit coupling, which may narrow its gap.", "The gap in r²SCAN+rVV10 is typically 20 to 30% too narrow, by our tests.", "The nearest spins form triangles, whose three spins can't all be opposed. So a non-collinear order, which this search leaves out, may be lower."], "caution": "Some of these results are doubtful; see the notes after them.", "values": {"magnetic_order_without_the_4f_moments_of_Tb": "antiferromagnetic", "kind_of_order_is_decided_in_this_method": true, "net_moment_without_the_4f_moments_of_Tb_μB_per_formula_unit": 0.0, "site_moments_without_the_4f_moments_of_Tb_μB": {"Gd": [7.03, -7.03]}, "list_of_orders": [{"order": "the ground state's order (spins opposed in 2/3 of the Gd–Gd pairs at 4.52 Å and none at 17.70 Å)", "energy_meV_per_magnetic_atom": -1.4}, {"order": "spins opposed in 2/3 of the Gd–Gd pairs at 4.52 Å and all at 17.70 Å", "energy_meV_per_magnetic_atom": -1.4}, {"order": "spins opposed in none of the Gd–Gd pairs at 4.52 Å and all at 17.70 Å", "energy_meV_per_magnetic_atom": 0.0}, {"order": "parallel spins", "energy_meV_per_magnetic_atom": 0}]}, "structure": {"cell": {"a": 4.521, "c": 17.7}, "sites": [["Cs", "2d", "1/3", "2/3", 0.2507], ["Gd", "1a", 0, 0, 0], ["Tb", "1b", 0, 0, 0.5], ["Te", "2d", "1/3", "2/3", 0.5958], ["Te", "2d", "1/3", "2/3", 0.903]], "relaxed_in": "r²SCAN+rVV10", "starting_structure": "a calculated one from the Open Quantum Materials Database"}, "ground_state": {"method": "r²SCAN+rVV10", "program": "our DFT code", "energy_above_hull_meV_per_atom": 0}, "notes_on_the_results": {"notes": ["By their coarse meshes of k-points, the list's energies can be several meV off.", "Spins are opposed in 2/3 of the Gd–Gd pairs at 4.52 Å. The spins form alternating (100) layers, 3.9 Å apart.", "This is the lowest state found from four collinear starts. The list's distances and energies, per Gd, are from rougher runs with fewer k-points, on the structure relaxed from parallel spins. With the full k-points, and relaxed only where that promised a gain, this state lies 1.2 meV per Gd below parallel spins. Relaxing this order promised next to no gain, so its structure is the one to which the parallel start relaxed.", "A further run with spin–orbit coupling gave no result, since in it the electrons did not reach self-consistency."]}}